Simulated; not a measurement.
{"series": "Ga adatoms on faces of W", "what_changes": "the face", "about": "These values are gathered from the members' own records, and the series may have further members that aren't given here. A pair of members is compared in the methods that have both. The methods disagree on it if two put it in opposite orders, each by more than any stated margin, and it's otherwise too close to tell if one is within that margin. Signs are counted likewise. A percentage is null where the mean size is within the margin. Agreement between methods doesn't show that they're right.", "quantities": [{"quantity": "barrier for hopping, in the easiest direction, in eV", "methods_and_checks": ["Plane-wave PAW in the DFT code. Sites and paths were searched on a learned potential that was corrected to each member's first method, and were converged in every semilocal one, while any hybrid's values are single points. A barrier for hopping is the highest saddle on the lowest route that was found from the adatom's lowest site to a copy of it, less that site's energy. On flat faces, mostly of metals, r²SCAN+rVV10's barriers have a median error of 26% against 87 measurements, which misses our mark of 20%."], "members": [{"member": "W(100)", "note": "Its own record lists a doubt.", "r²SCAN+rVV10": 1.302, "PBEsol": 1.27, "RPBE": 1.05}, {"member": "W(110)", "r²SCAN+rVV10": 0.533, "PBEsol": 0.481, "RPBE": 0.402}, {"member": "W(211)", "note": "Its own record lists a doubt.", "PBEsol": 0.377, "r²SCAN+rVV10": 0.399, "RPBE": 0.314}], "agreement": {"margin": 0.02, "all methods": {"on_each_member's_sign": {"agree": 3, "disagree": 0}, "on_each_pair's_order": {"agree": 3, "disagree": 0}}, "PBEsol against r²SCAN+rVV10": {"on_each_member's_sign": {"agree": 3, "disagree": 0}, "on_each_pair's_order": {"agree": 3, "disagree": 0}, "mean_difference": -0.0353, "mean_absolute_difference_as_percent_of_the_mean_size": 4.7, "mean_absolute_difference_in_changes_between_members_as_percent_of_their_mean_size": 3.3}, "RPBE against r²SCAN+rVV10": {"on_each_member's_sign": {"agree": 3, "disagree": 0}, "on_each_pair's_order": {"agree": 3, "disagree": 0}, "mean_difference": -0.156, "mean_absolute_difference_as_percent_of_the_mean_size": 20.9, "mean_absolute_difference_in_changes_between_members_as_percent_of_their_mean_size": 18.5}}}, {"quantity": "barrier for hopping, in any other direction, in eV", "methods_and_checks": ["Plane-wave PAW in the DFT code. Sites and paths were searched on a learned potential that was corrected to each member's first method, and were converged in every semilocal one, while any hybrid's values are single points. A barrier for hopping is the highest saddle on the lowest route that was found from the adatom's lowest site to a copy of it, less that site's energy. On flat faces, mostly of metals, r²SCAN+rVV10's barriers have a median error of 26% against 87 measurements, which misses our mark of 20%."], "members": [{"member": "W(100)", "note": "Its own record lists a doubt.", "r²SCAN+rVV10": 1.614, "PBEsol": 1.56, "RPBE": 1.32}, {"member": "W(211)", "note": "Its own record lists a doubt.", "PBEsol": 1.42, "r²SCAN+rVV10": 1.463, "RPBE": 1.148}], "agreement": {"margin": 0.02, "all methods": {"on_each_member's_sign": {"agree": 2, "disagree": 0}, "on_each_pair's_order": {"agree": 1, "disagree": 0}}, "PBEsol against r²SCAN+rVV10": {"on_each_member's_sign": {"agree": 2, "disagree": 0}, "on_each_pair's_order": {"agree": 1, "disagree": 0}, "mean_difference": -0.0485, "mean_absolute_difference_as_percent_of_the_mean_size": 3.2, "mean_absolute_difference_in_changes_between_members_as_percent_of_their_mean_size": 7.3}, "RPBE against r²SCAN+rVV10": {"on_each_member's_sign": {"agree": 2, "disagree": 0}, "on_each_pair's_order": {"agree": 1, "disagree": 0}, "mean_difference": -0.305, "mean_absolute_difference_as_percent_of_the_mean_size": 19.8, "mean_absolute_difference_in_changes_between_members_as_percent_of_their_mean_size": 13.9}}}, {"quantity": "adsorption energy, in eV", "methods_and_checks": ["Plane-wave PAW in the DFT code. Sites and paths were searched on a learned potential that was corrected to each member's first method, and were converged in every semilocal one, while any hybrid's values are single points. An adsorption energy is from the clean slab and the free atom, and is negative where the atom binds. Against 26 measured adsorption energies of metal atoms, nearly all on metals, r²SCAN+rVV10's median error is 26% (0.53 eV; always guessing the measured median gives 15%), and it binds too strongly in 21. That misses our mark of 10%."], "members": [{"member": "W(100)", "note": "Its own record lists a doubt.", "r²SCAN+rVV10": -4.846, "PBEsol": -4.77, "RPBE": -3.81}, {"member": "W(110)", "r²SCAN+rVV10": -3.91, "PBEsol": -3.874, "RPBE": -3.082}, {"member": "W(211)", "note": "Its own record lists a doubt.", "PBEsol": -4.454, "r²SCAN+rVV10": -4.477, "RPBE": -3.542}], "agreement": {"margin": 0.02, "all methods": {"on_each_member's_sign": {"agree": 3, "disagree": 0}, "on_each_pair's_order": {"agree": 3, "disagree": 0}}, "PBEsol against r²SCAN+rVV10": {"on_each_member's_sign": {"agree": 3, "disagree": 0}, "on_each_pair's_order": {"agree": 3, "disagree": 0}, "mean_difference": 0.045, "mean_absolute_difference_as_percent_of_the_mean_size": 1.0, "mean_absolute_difference_in_changes_between_members_as_percent_of_their_mean_size": 5.7}, "RPBE against r²SCAN+rVV10": {"on_each_member's_sign": {"agree": 3, "disagree": 0}, "on_each_pair's_order": {"agree": 3, "disagree": 0}, "mean_difference": 0.933, "mean_absolute_difference_as_percent_of_the_mean_size": 21.2, "mean_absolute_difference_in_changes_between_members_as_percent_of_their_mean_size": 22.2}}}]}